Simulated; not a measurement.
{"formula": "Sc3Br7Cl", "space_group": "Cm", "property": "relaxed structure and formation energy", "method": {"name": "r²SCAN+rVV10", "program": "dft", "known_error": "On layered crystals in our tests, it missed measured formation enthalpies by 0.08 eV per atom and volumes by 1.9% on average. Its competing phases and elements may have used any of our builds. Put on one zero, their energies agreed within 0.13 meV per atom in nine of ten, but about one magnetic run in fifty ended in another state."}, "notes": ["A learned potential took the relaxation's first steps, and DFT finished it. No distortion of lower symmetry was looked for, except any that an order of spins or orbitals brings, so the crystal may be unstable against one.", "The hull is built from a list of measured and predicted phases of these elements, in the same method. Most of those were relaxed by a learned potential and then loosely by DFT, which in a few left the potential's cell as it was.", "In our tests the cohesive energies of 22 transition metals missed by 0.4 eV per atom on average, and a compound carries its elements' errors in proportion.", "The states at the Fermi level are averaged over about 0.1 eV.", "A label such as Sc1 counts that element's sites, in the structure's order.", "The formation energy is relative to hcp Sc (ferromagnetic in r²SCAN+rVV10, unlike the real metal; the moments lower that metal by about 40 meV per Sc atom), solid Br₂ and Cl₂ molecules.", "Our list of phases has no other structure of this formula, so none was compared.", "Without a U, r²SCAN+rVV10 can turn an insulating oxide or halide with moments into a metal.", "r²SCAN+rVV10 can give a metal moments that are too large, or that the real one lacks, and can choose the wrong order."], "caution": "Some of these results are doubtful; see the notes after them.", "values": {"formation_energy_eV_per_atom": -1.957, "energy_above_hull_meV_per_atom": 19, "cohesive_energy_eV_per_atom": 4.17, "band_gap_eV": 0.0, "states_at_fermi_level_per_eV_per_atom": 0.4, "unenhanced_sommerfeld_coefficient_mJ_per_K2_per_mol_of_atoms": 0.94, "density_g_per_cm3": 3.91, "volume_Å3_per_atom": 28.14, "magnetic_order": "ferromagnetic", "kind_of_order_is_decided_in_this_method": false, "net_moment_μB_per_formula_unit": 1.0, "dimensions_of_bonding": 2, "is_polar": true, "nearest_neighbours_Å": {"Sc–Cl": 2.6, "Sc–Br": 2.64}, "neighbours": {"Sc1 and Sc2": "1 Cl at 2.60 Å and 5 Br at 2.64 to 2.73 Å [ScClBr₅ octahedron]", "Br1, Br2, Br4 and Br5": "2 Sc at 2.64 to 2.65 Å (90 to 92° apart)", "Br3": "3 Sc at 2.73 Å", "Cl": "3 Sc at 2.60 Å"}, "shortest_distances_of_other_pairs_Å": {"Sc–Sc": 3.76}, "lowest_mixture_of_other_formulas": [{"formula": "ScBr3", "space_group": "R-3", "share_of_atoms": 0.727, "formation_energy_eV_per_atom": -1.954, "structure_is_by_analogy": true}, {"formula": "ScBr2", "space_group": "R3m", "share_of_atoms": 0.136, "formation_energy_eV_per_atom": -1.782, "structure_is_from": "Alexandria"}, {"formula": "ScCl2", "space_group": "R3m", "share_of_atoms": 0.136, "formation_energy_eV_per_atom": -2.289, "structure_is_from": "Alexandria"}], "energy_above_that_mixture_meV_per_atom": 19}, "structure": {"cell": {"a": 13.114, "b": 7.582, "c": 9.049, "beta": 136.52}, "sites": [["Sc", "2a", 0, 0, 0], ["Sc", "4b", 0.2471, 0.2482, -0.0017], ["Br", "2a", 0.4504, 0, 0.2404], ["Br", "2a", 0.5462, 0, 0.7574], ["Br", "2a", 0.9604, 0, 0.257], ["Br", "4b", 0.206, 0.2466, 0.2448], ["Br", "4b", 0.292, 0.2544, 0.7556], ["Cl", "2a", 0.0497, 0, 0.7695]], "relaxed_in": "r²SCAN+rVV10", "before_relaxation": {"source": "a calculated one from the Alexandria database", "space_group": "Cm", "cell": {"a": 13.345, "b": 7.701, "c": 9.608, "beta": 133.87}, "sites": [["Sc", "2a", 0, 0, 0], ["Sc", "4b", 0.2481, 0.2482, 0], ["Br", "2a", 0.4375, 0, 0.2203], ["Br", "2a", 0.561, 0, 0.7812], ["Br", "2a", 0.9483, 0, 0.2329], ["Br", "4b", 0.1945, 0.2435, 0.221], ["Br", "4b", 0.3036, 0.2571, 0.7807], ["Cl", "2a", 0.0628, 0, 0.7946]]}}, "notes_on_the_results": {"notes": ["Through its 5 Br and 1 Cl, each Sc shares edges with 4 Sc.", "The strongest bonds, judged by their lengths, form layers, and the shortest contact between those is Br–Br at 3.81 Å.", "The magnetic order is undecided, since the lowest states are too close to rank with confidence.", "Its Fermi level lies about 0.2 eV above a gap of about 2.6 eV, with 1 electron between them for every 11 atoms."]}, "run_times": {"relaxation_and_ground_state": ["The learned potential PET-MAD, first guess at the structure, which DFT may not use (11 atoms): 12 s on 4 vCPUs (AMD EPYC).", "r²SCAN+rVV10 single point, 2 runs (11 atoms): 20 s (3×3×3 k-mesh, spin-polarised) and 31 s (4×4×4 k-mesh, light settings) on 4 vCPUs (Intel Xeon).", "r²SCAN+rVV10 single point, 17 runs (spin-polarised, light settings): from 6 s (11 atoms, 60 k-points) to 20 s (22 atoms, 30 k-points) on 16 vCPUs, summing to 3.6 min.", "r²SCAN+rVV10 relaxation, 3 runs (spin-polarised): from 44 s (11 atoms, 5×5×5 k-mesh, 6 steps) to 58 s (22 atoms, 144 k-points, 4 steps) on 16 vCPUs (Intel Xeon), summing to 2.5 min.", "r²SCAN+rVV10 single point with band energies, 2 runs (11 atoms, 288 k-points, spin-polarised): 34 s (bands at 33 k-points) and 53 s (bands at 204 k-points) on 16 vCPUs (Intel Xeon).", "Together these used 2.1 vCPU-hours."]}}